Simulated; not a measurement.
{"formula": "KMn(HCO2)3", "space_group": "C2/c", "property": "effective masses", "method": {"name": "r²SCAN+U without spin–orbit coupling or phonons, as the bare bands' conductivity masses, averaged over each edge's carriers at 300 K", "program": "The DFT code and BoltzTraP2 26.3.1"}, "notes": ["A carrier's mass is the harmonic mean over directions.", "The distance to the next band is the least at one k-point, among the states within 0.1 eV of the edge.", "The moments are held in their order, which a real crystal may have lost at 300 K. Another order, even of nearly the same energy, can halve or double a heavy mass.", "Values are capped at 50 mₑ. A heavier mass is only rough, and the interpolation's noise can make it far too light.", "These masses can depend strongly on the U, and with the same U two codes differed by a quarter in one of our tests. Real carriers in such a crystal may hop as small polarons, which are left out.", "Coordinates of k are in the reciprocal axes of the conventional cell.", "The remaining notes are on the crystal's structure and ground state.", "In our tests on oxides of divalent Mn or Ni, the gap in r²SCAN with a U was mostly too narrow, by up to 1.8 eV.", "r²SCAN+U can choose the wrong magnetic order, or give one to a crystal that really has none."], "caution": "Some of these results are doubtful; see the notes after them.", "structure": {"cell": {"a": 10.818, "b": 9.128, "c": 7.005, "beta": 93.98}, "sites": [["K", "4e", 0, 0.0985, 0.25], ["Mn", "4c", 0.25, 0.25, 0], ["H", "4e", 0, 0.624, 0.25], ["H", "8f", 0.1212, 0.4397, 0.4869], ["C", "4e", 0, 0.7452, 0.25], ["C", "8f", 0.1807, 0.4367, 0.3648], ["O", "8f", 0.0627, 0.1911, 0.8828], ["O", "8f", 0.1661, 0.3292, 0.254], ["O", "8f", 0.2449, 0.0409, 0.1508]], "relaxed_in": "r²SCAN+U (U = 1.7 eV on Mn)", "starting_structure": "a calculated one from the Open Quantum Materials Database"}, "values": {"electron_mass_mₑ": 8.9, "electron_masses_by_direction_mₑ": {"at 7° from [101]": 4.5, "along b": 14, "at 23° from c": 22}, "electron_density_of_states_mass_mₑ": 13, "effective_density_of_conduction_states_at_300_K_per_cm3": 1.2e+21, "conduction_bottom_at": "zone-boundary point k = (1, 0, 0)", "distance_to_the_next_conduction_band_of_its_spin_eV": 0.01, "hole_mass_mₑ": 27, "hole_masses_by_direction_mₑ": {"at 4° from c": 12, "along b": 50, "at 4° from the normal to the bc plane": "over 50"}, "hole_density_of_states_mass_mₑ": 15, "effective_density_of_valence_states_at_300_K_per_cm3": 1.5e+21, "valence_top_at": "zone-boundary point k = (0.5, 0.5, −0.5)", "distance_to_the_next_valence_band_of_its_spin_eV": 0.2}, "ground_state": {"method": "r²SCAN+U", "program": "dft", "energy_above_hull_meV_per_atom": 114, "magnetic_order": "antiferromagnetic"}, "notes_on_the_results": {"notes": ["Holes, whose edge lies at the zone-boundary point k = (0.5, 0.5, −0.5): 11.5 mₑ at 4° from c, 49.5 along b and 180 at 4° from the normal to the bc plane, with a harmonic mean of 26.7. Their density-of-states mass, with all bands and valleys, is 15.3 mₑ. At the edge's own wavevector, the next band of its spin lies 0.35 eV lower. Among the states within 0.1 eV of the edge, that vertical distance falls to about 0.20 eV."], "on_the_method": {"known_error": "We have no test on magnets or on bands as narrow as its electrons' and holes', whose masses depend strongly on the functional and the U, and whose real carriers often hop as small polarons."}}, "run_times": {"this_property": ["r²SCAN+U single point with band energies, 5 runs (28 atoms, 120 k-points, spin-polarised): from 49 s (bands at 276 k-points) to 2.4 min (bands at 320 k-points) on 16 vCPUs, summing to 7.9 min.", "BoltzTraP2, band interpolation and Boltzmann transport (28 atoms, 14 bands, 615 irreducible k-points): 11 s on 4 vCPUs (AMD EPYC).", "Together these used 2.1 vCPU-hours."]}}